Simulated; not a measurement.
{"formula": "K2FeF6", "space_group": "C2/m", "property": "magnetocrystalline anisotropy and orbital moments", "method": {"name": "r²SCAN with spin–orbit coupling, in the projected form, by second variation", "program": "dft", "known_error": "Our tests hardly cover such a crystal, and so don't give its error. r²SCAN has no unique form for spins that can tilt. On 60 random magnets with small cells, in the DFT code but with older PAW data and coarser k-meshes, the spin–orbit part in its multicollinear form, which we trust less, differed from the projected form's by a median of 21%, and had the other sign for 6. In the projected form, second variation came within 10% of self-consistent runs for 56 of the 58 of those that had both."}, "notes": ["These values belong to the calculated collinear order, which may well not be the real one, and another order would have others.", "The anisotropy field is 2K/M, the magnetic hardness is √(K/μ₀M²), and the bound on the energy product is for a coercivity as large as that field.", "None of the insulators with first-row d³ or high-spin d⁵ ions that we set against measurement had a measured anisotropy over 0.3 meV per magnetic atom. Where the calculated one was larger, PBE and r²SCAN have differed by as much as a factor of two or three.", "An element's sites are numbered as they come in the structure.", "The remaining notes are on the crystal's structure and ground state.", "In our tests on five chlorides and bromides, the gap in r²SCAN with a U was up to 1.5 eV too narrow. We have tested no fluoride, whose gap may be several eV too narrow.", "r²SCAN+U can choose the wrong magnetic order, or give one to a crystal that really has none.", "With a U, an order of the d orbitals can distort a crystal far more than it really does."], "caution": "Some of these results are doubtful; see the notes after them.", "structure": {"cell": {"a": 9.987, "b": 5.513, "c": 4.602, "beta": 90.46}, "sites": [["K", "4i", 0.3256, 0, 0.7109], ["Fe", "2a", 0, 0, 0], ["F", "4i", 0.1676, 0, 0.2184], ["F", "8j", 0.0696, 0.2334, 0.7751]], "relaxed_in": "r²SCAN+U (U = 2.5 eV on Fe)", "starting_structure": "a calculated one, made by putting other elements into a structure from the Materials Project or the Crystallography Open Database and relaxing it with the learned potential PET-OMat"}, "values": {"anisotropy_constant_MJ_per_m3": 1.24, "anisotropy_energy_meV_per_magnetic_atom": 0.98, "easy_axis": "[0.68 0 1]", "hard_axis": "[−0.31 −0.96 1]", "direction_is_clear_of_the_known_error": null, "anisotropy_field_T": 8.4, "magnetic_hardness_parameter": 3.39, "bound_on_the_energy_product_kJ_per_m3": 27, "spin_magnetisation_T": 0.37, "orbital_moments_μB": {"spins along [0.68 0 1]": {"Fe": -0.007, "F1": 0.0, "F2": 0.003}, "spins along [−0.29 1 0.94]": {"Fe": 0.011, "F1": 0.002, "F2": 0.001}}}, "ground_state": {"method": "r²SCAN+U", "program": "dft", "energy_above_hull_meV_per_atom": 0, "magnetic_order": "ferromagnetic", "kind_of_order_is_decided_in_this_method": false}, "notes_on_the_results": {"notes": ["These values may be far off, even in sign, since it is an insulator whose Fe has 4 of one spin's d orbitals, and none of the other's, over 80% full.", "Spin–orbit coupling is added to the collinear state by second variation. In r²SCAN the spin moments within atomic spheres are Fe 3.14, F1 0.15, F2 0.05 μB. This calculation leaves out the U, so its moments and gap differ from the ground state's. Without spin–orbit coupling, and on a rough k-mesh, the gap is about 0.6 eV.", "The easiest direction comes out as [0.68 0 1]. Spins along [−0.29 1 0.94] cost 0.98 meV per magnetic atom more, and along [−0.31 −0.96 1], the hardest, 1.04. The barrier between the first two is K = 1.24 MJ/m³.", "In meV per magnetic atom, the energy along [−0.29 1 0.94] less that along [0.68 0 1] is made of +0.97 from spin–orbit coupling in second variation and +0.01 from the dipolar fields between the atoms (without a sample's shape). Half the change in each element's spin–orbit energy is K +0.00, Fe +1.15, F −0.17. That splits what two elements cause together equally between them, and would add up to the first part if second order were exact.", "Orbital moments are means over a site's atoms, projected on orthogonalised (Löwdin) atomic orbitals, in second variation, and positive where parallel to the atom's spin.", "The dipolar part is summed over the spin density of the run without spin–orbit coupling. It leaves out each atom's field on itself, taking an atom to be all the points that lie nearest to it. With touching spheres as the atoms, it would be +0.02 meV per magnetic atom, in place of +0.01.", "In its projected form, r²SCAN sees the spin density only along the direction that is being tested, so a tilt of the spins away from that direction has no exchange field.", "The finest k-mesh has 1,120 points, with a smearing of 0.05 eV. The directions are compared by their free energies at that smearing. The PAW data and the cutoff, of 627 eV, are the defaults of the DFT code.", "The anisotropy is for 0 K, and includes the dipolar energy. We haven't tested the orbital moments against measurements. The anisotropy belongs to the distorted crystal, and can be quite different in space group P-3m1, with which the relaxation began.", "The remaining notes are on the crystal's structure and ground state.", "The crystal's relaxation began in space group P-3m1 with 9 atoms in the primitive cell, and didn't keep that symmetry.", "The magnetic order is undecided, since the lowest states are too close to rank with confidence."]}, "run_times": {"this_property": ["r²SCAN single point (9 atoms, 140 k-points, spin-polarised): 27 s on 4 vCPUs (Intel Xeon).", "NumPy and SciPy, dipolar sum over the spin density: 6 s on 4 vCPUs (Intel Xeon).", "r²SCAN single point with force-theorem magnetic anisotropy, continued from the converged state (9 atoms, 140 k-points, 1,120-point k-mesh for the non-self-consistent bands, spin-polarised): 4.6 min on 4 vCPUs (Intel Xeon).", "Together these used 20 vCPU-minutes."]}}